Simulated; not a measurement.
{"formula": "LaSc5Mg4", "space_group": "P4/mmm", "property": "plasma frequency and Fermi velocity", "method": {"name": "r²SCAN", "program": "The DFT code and BoltzTraP2 26.3.1", "known_error": "In our tests on 28 metals, its plasma frequencies missed the measured ones by 13% in the median and were mostly too high, most of all in the magnets Fe and FeSn, at 1.7 and 2.6 times the measured."}, "notes": ["BoltzTraP2 interpolated the bands from 840 irreducible k-points. The sums over the Fermi surface are at 300 K, without spin–orbit coupling. The plasma frequency is Drude's, unscreened. All electrons are taken to have one mean free path λ, which isn't calculated. Correlations that make electrons heavier are left out.", "These are the figures of the magnetic order that is given, and can change much with that order.", "The remaining notes are on the crystal's structure and ground state.", "r²SCAN can give a metal moments that are too large, or that the real one lacks, and can choose the wrong order."], "structure": {"cell": {"a": 3.59, "c": 19.328}, "sites": [["La", "1a", 0, 0, 0], ["Sc", "1d", 0.5, 0.5, 0.5], ["Sc", "2h", 0.5, 0.5, 0.1248], ["Sc", "2h", 0.5, 0.5, 0.3138], ["Mg", "2g", 0, 0, 0.2198], ["Mg", "2g", 0, 0, 0.4067]], "relaxed_in": "r²SCAN", "starting_structure": "a calculated one from the Alexandria database"}, "values": {"plasma_frequency_eV": 2.94, "rms_fermi_velocity_1e5_m_per_s": 3.21, "resistivity_times_mean_free_path_1e-16_ohm_m2": 20.0, "lowest_plasma_frequency_eV": 1.59, "highest_plasma_frequency_eV": 3.42, "resistivity_times_mean_free_path_along_best_axis_1e-16_ohm_m2": 15.0, "resistivity_times_mean_free_path_along_worst_axis_1e-16_ohm_m2": 57.9}, "ground_state": {"method": "r²SCAN", "program": "dft", "energy_above_hull_meV_per_atom": 54, "magnetic_order": "antiferromagnetic"}, "notes_on_the_results": {"notes": ["The plasma frequency is 3.42 eV in the ab plane and 1.59 along c, with a root mean square of 2.94. On their own k-mesh, these sums have 0.80 states per eV and atom at the Fermi level.", "The resistivity times λ is 15.0 × 10⁻¹⁶ Ω m² in the ab plane and 57.9 along c, with a harmonic mean of 20.0."]}, "run_times": {"this_property": ["r²SCAN single point with band energies, 10 runs (20 atoms, 196 k-points, spin-polarised): from 71 s (bands at 30 k-points) to 3.4 min (bands at 320 k-points) on 16 vCPUs (AMD EPYC), summing to 25 min.", "BoltzTraP2, band interpolation and Boltzmann transport, 5 runs (20 atoms, 40 bands): from 4 s (72 irreducible k-points) to 14 s (840 irreducible k-points) on 4 vCPUs (Intel Xeon), summing to 36 s.", "Together these used 6.8 vCPU-hours."]}}